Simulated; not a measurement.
{"formula": "La4Ge3S12", "space_group": "R3c", "property": "surface energy and band edges", "of": {"face": "(0 1 -1 2)", "terminations": ["S, with half a plane of S at 1.06 Å and La at 1.31 Å beneath it as cut", "half a plane of S, with S at 0.70 Å, S at 0.82 Å and La at 1.15 Å beneath it as cut"]}, "method": {"name": "r²SCAN on a slab", "program": "dft"}, "notes": ["The cut isn't flat, but goes round some atoms.", "The slab's two sides differ, so its energy and stress are their means, and any pair of numbers is in the order of the terminations.", "The slab is bare and stoichiometric. A learned potential (PET-OMat) chose its cut and starting positions, from which r²SCAN relaxed it, with its middle held.", "The remaining notes are on the crystal's structure and ground state.", "The gap in r²SCAN is typically 20 to 30% too narrow, by our tests."], "caution": "Some of these results are doubtful; see the notes after them.", "values": {"mean_surface_energy_J_per_m2": null, "ionisation_energy_eV": null, "electron_affinity_eV": null}, "structure": {"cell": {"a": 19.599, "c": 8.142}, "sites": [["La", "6a", 0, 0, 0], ["La", "18b", 0.0032, 0.2311, 0.2056], ["Ge", "18b", 0.1462, 0.4667, 0.3222], ["S", "18b", 0.0633, 0.3946, 0.5182], ["S", "18b", 0.0857, 0.2011, 0.501], ["S", "18b", 0.1242, 0.0606, 0.7506], ["S", "18b", 0.1539, 0.3794, 0.1645]], "relaxed_in": "r²SCAN", "starting_structure": "a calculated one from the Materials Project", "slab": {"atoms": 114, "thickness_A": 11.9, "surface_cell": {"a": 11.64, "b": 19.6, "gamma": 90.0}}}, "ground_state": {"method": "r²SCAN", "program": "dft", "energy_above_hull_meV_per_atom": 0, "magnetic_order": "none"}, "notes_on_the_results": {"notes": ["More than 3.5 Å below the face, neighbouring atoms move 0.6 Å against each other as the slab relaxes, so it may no longer be a piece of this crystal. So its figures are unreliable, and none is given as a value.", "The cut breaks 12.3 La–S (2.90 to 3.11 Å) bonds per nm², besides 0.9 La–S (3.79 Å) contacts, for the two new faces together."], "on_the_method": {"known_error": "None applies, since it gives no value."}}, "run_times": {"this_property": ["The learned potential PET-OMat, first guess at the structure, which DFT may not use (38 atoms): 9 s on 4 vCPUs (AMD EPYC).", "The learned potential PET-OMat, screening and relaxations of candidate slabs, 6 runs: from 87 s (at most 128 atoms, 1 face) to 8.2 min (at most 128 atoms, 11 faces) on 16 vCPUs (AMD EPYC), summing to 22 min.", "r²SCAN relaxation in a fixed cell, 7 runs (cell with vacuum): from 40 s (76 atoms, 4 k-points, 5 steps) to 2.1 min (114 atoms, 4 k-points, 8 steps) on 16 vCPUs (AMD EPYC), summing to 9.5 min.", "r²SCAN single point, 30 runs: from 22 s (76 atoms, 4 k-points, cell with vacuum) to 8.1 min (114 atoms, 25 k-points, cell with vacuum) on 16 vCPUs (AMD EPYC), summing to 71 min.", "r²SCAN single point, 3 runs (38 atoms): from 44 s (16 k-points) to 58 s (18 k-points) on 4 vCPUs (AMD EPYC), summing to 2.6 min.", "r²SCAN single point (190 atoms, 15 k-points, cell with vacuum): 4.0 min on 32 vCPUs (AMD EPYC).", "r²SCAN single point with band energies, 4 runs: from 13 s (38 atoms, 3×3×3 k-mesh, bands at 1 k-point) to 5.1 min (114 atoms, 6 k-points, bands at 17 k-points, cell with vacuum) on 16 vCPUs (AMD EPYC), summing to 13 min.", "HSE06 single point with band energies (38 atoms, 3×3×3 k-mesh, bands at 2 k-points): 1.7 min on 32 vCPUs (AMD EPYC).", "HSE06 single point, 2 runs (76 atoms, cell with vacuum): 2.5 min (2 k-points) and 3.3 min (4 k-points) on 16 vCPUs (AMD EPYC).", "Together these used 36 vCPU-hours.", "These runs were for 10 cuts of its faces together."]}}